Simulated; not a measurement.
{"material": "amorphous AlN", "defect": "Co in place of Al", "method": "These results are calculated by density functional theory, in the hybrid HSE06 unless a key names another functional. The film is modelled by 6 periodic cells, with no surface, which were chosen from 12 for a low energy and a wide gap. First the learned potential PET-MAD-S 1.6 quenched them from the melt at about 100 K/ps, with springs to keep hot anions from pairing. r²SCAN then aged each by keeping whichever of over 100 local disturbances lowered it, and r²SCAN+rVV10 relaxed it to zero stress. Plain r²SCAN then relaxed its atoms once more. Each site is a random Al atom of a cell. The film only relaxes about the defect, and isn't melted or annealed with it, so an impurity that was there during growth may be bonded otherwise. Our plane-wave PAW DFT code relaxed each charge at fixed volume and spin, first in r²SCAN (500 eV) from distorted starts and from the neighbouring charges' structures, and then in HSE06 (450 eV) from the best of those, at the k-point (¼, ¼, ¼), with Γ too for the band edges. Spin–orbit coupling and zero-point motion are left out. Charged cells have Kumagai and Oba's correction, and vertical levels that of Gake et al., both in our own code, with the film's dielectric constants from perturbation theory in r²SCAN, at Γ in one to three of its cells.", "known_error": "In our tests, mostly on vacancies, H and main-group guests in oxides and nitrides, a site's thermodynamic level in HSE06 moved by 0.05 eV in VASP at the same structures (root mean square), by 0.2 in a cell four times as large, and by 0.2 with 60% more starts, which moved a mean of six sites by 0.1. Most hardly moved, and a few by 1 eV or more. Those starts moved HSE06's vertical levels by 0.4 eV, and formation energies in both HSE06 and r²SCAN by 0.2, apart from two sites in Si₃N₄. Where we compared them, HSE06's gaps of such cells lay from about 1.5 eV under measured ones (SiO₂ and AlN) to about 1 over (Nb₂O₅), so whether a level near an edge is in a real film's gap isn't settled.", "check_against_measurements": "We found no measured level of an identified defect in an amorphous nitride. In HSE06, eleven vertical levels in amorphous oxides were 0.9 eV from measured absorption, photoemission and detrapping energies (root mean square), which misses our bar of 0.6, though an absorption also has the attraction that these leave out. The error in a change was 1.2 eV, against 2.1 for predicting none. HSE06's thermodynamic levels in two silicate glasses failed against redox potentials in melts: under 80% of pairs were in order, and changes were worse than predicting none. A melt compensates each charge and these cells don't, and the errors follow the defect's charge, by about 1 eV for each unit.", "definitions": "A level is the Fermi level at which two relaxed charges are equal in energy, whatever barrier lies between them. A vertical level keeps the atoms of its first charge, and has no attraction between electron and hole. Each method's edges are its own highest filled and lowest empty levels of the same cell with nothing added. They can be tail states, and they and the film's own traps can lie on the miscoordinated atoms that a fast quench leaves. U is the level at which a charge gains an electron less that at which it loses one. It is given only at sites where every carrier is on or beside the defect, and the spin on the Co changes in both steps with no bond between anions made or broken, so its mean needn't be the difference of the mean levels. A carrier counts as spread if under about half of it lies in a sphere of 15 atoms' volume. So small a cell can't hold a shallow, hydrogen-like state. A state with no unpaired electron is spin-restricted. Each method has its own state of each charge, which is the lowest that it found, except that one with a spread carrier has to be 0.7 eV lower to count, and one with a carrier trapped elsewhere 0.5 eV. Charges that weren't tried can be lower, as the film itself can trap further carriers. A bond is any contact within 0.45 Å of the covalent radii's sum that no third atom bridges at over 80°. Formation energies have the Fermi level at the method's own valence edge, and exchange atoms with fcc Co and fcc Al. They leave out what the glass itself gained, where undoing the defect shows a gain. If the Co held all the change, its formal valence would be the charge plus 3. An atom's spin or share is that in its Voronoi cell.", "charges_tried": ["+1", "0", "−1", "−2"], "site": "4 of 6", "place_angstrom": [5.57, 10.04, 2.49], "bonds_of_the_Al_that_was_there_in_r2scan": "N at 1.75, N at 1.86, N at 1.86, N at 1.88 Å", "the_host_cells_atoms_by_number_of_bonds_in_r2scan": {"Al": {"3": 1, "4": 46, "5": 7}, "N": {"3": 2, "4": 48, "5": 4}}, "structure_before_relaxing_made_from_the_r2scan_host": {"lattice_angstrom": [[10.64, 0.032, 0.076], [0.032, 10.43, -0.013], [0.077, -0.012, 10.576]], "positions_angstrom": {"Al1": [0.08, 3.07, 1.51], "Al2": [3.07, 3.38, 2.06], "Al3": [7.61, 7.32, 9.14], "Al4": [1.9, 0.42, 2.37], "Al5": [6.91, 9.7, 7.5], "Al6": [1.07, 4.01, 9.24], "Al7": [3.05, 5.89, 10.3], "Al8": [10.5, 1.34, 9.67], "Al9": [6.31, 9.8, 10.33], "Al10": [8.02, 2.43, 0.24], "Al11": [1.27, 5.25, 1.97], "Al12": [1.9, 6.52, 4.48], "Al13": [4.07, 3.33, 9.37], "Al14": [9.0, 4.56, 8.73], "Al15": [0.2, 6.33, 6.88], "Al16": [3.34, 9.03, 0.44], "Al17": [6.84, 1.03, 5.59], "Al18": [6.19, 1.98, 8.67], "Al19": [9.83, 1.32, 5.18], "Al20": [0.32, 9.42, 4.92], "Al21": [7.14, 7.57, 1.67], "Al22": [8.48, 9.58, 3.5], "Al23": [8.55, 4.41, 5.58], "Al24": [6.03, 8.56, 4.52], "Al25": [3.07, 5.5, 7.19], "Al26": [9.64, 6.77, 3.81], "Al27": [3.93, 2.73, 6.53], "Al28": [3.9, 0.07, 8.43], "Al29": [5.58, 2.26, 0.91], "Al30": [10.1, 0.77, 2.19], "Al31": [7.27, 4.97, 2.44], "Al32": [9.98, 9.31, 7.76], "Al33": [0.58, 8.18, 1.86], "Al34": [7.62, 2.28, 3.06], "Al35": [5.61, 3.94, 4.78], "Al36": [4.65, 7.67, 8.6], "Al37": [6.13, 4.9, 7.8], "Al38": [1.31, 8.48, 9.44], "Al39": [6.55, 5.11, 10.47], "Al40": [1.56, 1.09, 7.09], "Al41": [4.76, 6.52, 5.56], "Al42": [9.36, 9.02, 0.22], "Al43": [3.12, 8.49, 3.56], "Al44": [0.72, 3.85, 6.39], "Al45": [4.42, 5.67, 2.53], "Al46": [8.21, 7.48, 5.93], "Al47": [4.45, 10.44, 5.56], "Al48": [2.36, 1.4, 10.29], "Al49": [4.65, 2.03, 3.53], "Al50": [9.65, 6.08, 0.57], "Al51": [1.67, 2.32, 4.13], "Al52": [2.36, 8.47, 6.65], "Al53": [8.63, 2.49, 7.47], "N54": [3.01, 5.25, 1.38], "N55": [9.71, 9.47, 2.03], "N56": [10.6, 0.18, 6.51], "N57": [4.95, 9.48, 0.95], "N58": [7.79, 4.22, 7.28], "N59": [4.72, 4.62, 6.38], "N60": [1.64, 5.47, 5.97], "N61": [10.68, 4.83, 8.02], "N62": [0.83, 1.36, 0.94], "N63": [3.75, 7.24, 6.98], "N64": [3.74, 6.7, 3.94], "N65": [1.8, 8.37, 4.89], "N66": [5.96, 6.11, 1.59], "N67": [8.29, 8.37, 7.62], "N68": [3.0, 1.65, 3.05], "N69": [4.53, 3.91, 3.27], "N70": [0.29, 4.58, 0.42], "N71": [9.78, 2.97, 5.95], "N72": [6.18, 9.81, 5.86], "N73": [5.14, 1.95, 5.31], "N74": [9.07, 2.22, 1.83], "N75": [2.22, 9.07, 2.0], "N76": [7.67, 8.48, 10.61], "N77": [9.43, 6.05, 5.59], "N78": [1.22, 3.64, 2.88], "N79": [6.49, 6.97, 5.33], "N80": [6.93, 3.66, 1.12], "N81": [2.08, 2.57, 5.98], "N82": [2.85, 4.7, 8.9], "N83": [5.98, 6.44, 8.87], "N84": [4.34, 1.9, 8.16], "N85": [7.38, 3.95, 4.11], "N86": [0.79, 7.99, 7.64], "N87": [1.35, 2.11, 8.81], "N88": [9.18, 2.68, 9.31], "N89": [6.01, 1.41, 2.54], "N90": [8.37, 5.76, 9.91], "N91": [7.35, 1.2, 7.38], "N92": [10.2, 10.01, 9.45], "N93": [0.72, 6.65, 3.0], "N94": [8.64, 6.3, 2.25], "N95": [5.84, 3.79, 9.25], "N96": [2.64, 10.11, 9.72], "N97": [5.47, 9.42, 8.65], "N98": [0.48, 0.73, 3.77], "N99": [3.13, 7.59, 9.82], "N100": [10.71, 7.64, 0.24], "N101": [6.7, 1.21, 10.29], "N102": [3.04, 10.24, 6.79], "N103": [3.68, 2.52, 0.43], "N104": [9.35, 8.5, 4.69], "N105": [8.22, 0.94, 4.32], "N106": [6.93, 8.87, 2.96], "N107": [4.47, 9.58, 3.95], "Co108": [5.57, 10.04, 2.49]}}, "gap_in_hse06_ev": 3.6, "gap_in_r2scan_ev": 2.86, "levels": [{"charges": "+1/0", "above_valence_edge_in_hse06_ev": 0.42, "below_conduction_edge_in_hse06_ev": 3.18, "above_valence_edge_in_r2scan_ev": 0.3, "notes_on_hse06": ["Here the spin changes on the atoms beside the Co, and hardly on the Co itself."]}, {"charges": "0/−1", "above_valence_edge_in_hse06_ev": 1.6, "below_conduction_edge_in_hse06_ev": 2.01, "above_valence_edge_in_r2scan_ev": 1.32}, {"charges": "−1/−2", "above_valence_edge_in_hse06_ev": 3.87, "below_conduction_edge_in_hse06_ev": -0.26, "above_valence_edge_in_r2scan_ev": 3.03, "notes_on_hse06": ["Here it lies above the conduction edge, so charge −2 is at best metastable."]}], "vertical_levels": [{"from_charge": "+1", "to_charge": "0", "above_valence_edge_in_hse06_ev": 1.11, "below_conduction_edge_in_hse06_ev": 2.5}, {"from_charge": "0", "to_charge": "−1", "above_valence_edge_in_hse06_ev": 2.26, "below_conduction_edge_in_hse06_ev": 1.34}, {"from_charge": "−1", "to_charge": "0", "above_valence_edge_in_hse06_ev": 0.63, "below_conduction_edge_in_hse06_ev": 2.97}, {"from_charge": "−2", "to_charge": "−1", "above_valence_edge_in_hse06_ev": 2.61, "below_conduction_edge_in_hse06_ev": 0.99}], "u_by_charge_in_hse06_ev": {"−1": 2.27}, "gained_by_the_glass_itself_in_hse06_ev": 0.15, "gained_by_the_glass_itself_in_r2scan_ev": 0.15, "states_in_hse06": [{"charge": "+1", "unpaired_electrons": 5, "carriers": "on or beside the defect", "lowest_of_the_charges_tried_at_fermi_levels": "below 0.42 eV", "formation_energy_in_r2scan_ev": 4.28, "correction_included_in_hse06_ev": 0.28, "bonds_of_the_added_Co": "N at 1.75, N at 1.87, N at 1.88, N at 1.91 Å", "atoms_with_most_spin": [{"atom": "Co108", "spin": 3.1}, {"atom": "N57", "spin": 0.74, "from_the_added_atom_angstrom": 1.8, "bonds": "Co at 1.75, Al at 1.82, Al at 1.85 Å"}, {"atom": "N107", "spin": 0.28, "from_the_added_atom_angstrom": 1.9, "bonds": "Al at 1.80, Al at 1.84, Co at 1.87, Al at 1.97 Å"}, {"atom": "N106", "spin": 0.27, "from_the_added_atom_angstrom": 1.9, "bonds": "Al at 1.81, Al at 1.84, Al at 1.85, Co at 1.91 Å"}], "other_minima": [{"uncorrected_energy_over_this_in_hse06_ev": 0.04, "unpaired_electrons": 3}, {"uncorrected_energy_over_this_in_hse06_ev": 0.18, "unpaired_electrons": 1}], "unpaired_electrons_tried_in_either_method": [1, 3, 5], "starts": {"HSE06": 3, "r²SCAN": 22}, "largest_force_ev_per_angstrom": 0.04}, {"charge": "0", "unpaired_electrons": 4, "carriers": "on or beside the defect", "lowest_of_the_charges_tried_at_fermi_levels": "above 0.42 eV and below 1.60 eV", "formation_energy_in_r2scan_ev": 4.57, "bonds_of_the_added_Co": "N at 1.85, N at 1.85, N at 1.96, N at 1.97 Å", "atoms_with_most_spin": [{"atom": "Co108", "spin": 2.98}, {"atom": "N57", "spin": 0.24, "from_the_added_atom_angstrom": 1.9, "bonds": "Al at 1.82, Co at 1.85, Al at 1.87, Al at 1.96 Å"}, {"atom": "N89", "spin": 0.21, "from_the_added_atom_angstrom": 1.9, "bonds": "Al at 1.81, Co at 1.85, Al at 1.89, Al at 1.91 Å"}, {"atom": "N106", "spin": 0.2, "from_the_added_atom_angstrom": 2.0, "bonds": "Al at 1.79, Al at 1.82, Al at 1.84, Co at 1.97 Å"}], "other_minima": [{"uncorrected_energy_over_this_in_hse06_ev": 0.24, "unpaired_electrons": 2}], "unpaired_electrons_tried_in_either_method": [0, 2, 4], "starts": {"HSE06": 2, "r²SCAN": 13}, "largest_force_ev_per_angstrom": 0.015, "relaxed_positions_of_atoms_that_moved_over_0.15_angstrom": {"Al21": [6.54, 7.87, 1.44], "N57": [5.1, 9.12, 0.97], "N94": [8.89, 5.98, 2.32], "N96": [2.75, 10.15, 9.8]}}, {"charge": "−1", "unpaired_electrons": 3, "carriers": "on or beside the defect", "lowest_of_the_charges_tried_at_fermi_levels": "above 1.60 eV", "formation_energy_in_r2scan_ev": 5.9, "correction_included_in_hse06_ev": 0.1, "bonds_of_the_added_Co": "N at 1.93, N at 1.95, N at 2.00, N at 2.02 Å", "atoms_with_most_spin": [{"atom": "Co108", "spin": 2.58}], "other_minima": [{"uncorrected_energy_over_this_in_hse06_ev": 0.24, "unpaired_electrons": 3}], "unpaired_electrons_tried_in_either_method": [1, 3], "starts": {"HSE06": 2, "r²SCAN": 15}, "largest_force_ev_per_angstrom": 0.024, "relaxed_positions_of_atoms_that_moved_over_0.15_angstrom": {"Al21": [6.49, 7.9, 1.44], "N57": [5.09, 9.07, 0.92], "N89": [6.04, 1.56, 2.5], "N94": [8.92, 5.94, 2.33], "N96": [2.75, 10.16, 9.81]}}, {"charge": "−2", "unpaired_electrons": 2, "carriers": "on or beside the defect", "formation_energy_in_r2scan_ev": 8.93, "correction_included_in_hse06_ev": 0.55, "bonds_of_the_added_Co": "N at 1.87, N at 2.02, N at 2.05, Al at 2.37 Å", "atoms_with_most_spin": [{"atom": "Co108", "spin": 1.89}], "other_minima": [{"uncorrected_energy_over_this_in_hse06_ev": 0.06, "unpaired_electrons": 2}, {"uncorrected_energy_over_this_in_hse06_ev": 0.36, "unpaired_electrons": 4, "carriers": "some trapped elsewhere in the film"}], "unpaired_electrons_tried_in_either_method": [0, 2, 4], "starts": {"HSE06": 3, "r²SCAN": 18}, "largest_force_ev_per_angstrom": 0.023, "relaxed_positions_of_atoms_that_moved_over_0.15_angstrom": {"Al21": [6.49, 7.87, 1.42], "Al29": [5.56, 2.43, 0.98], "Al35": [5.52, 3.66, 4.56], "Al47": [4.46, 10.35, 5.8], "Al49": [4.57, 1.14, 3.57], "N57": [5.1, 8.98, 0.94], "N64": [3.8, 6.84, 3.93], "N69": [4.44, 4.09, 3.23], "N89": [6.0, 1.68, 2.6], "N94": [8.92, 5.89, 2.34], "N96": [2.79, 10.22, 9.92], "N102": [3.0, 10.2, 6.95], "N106": [6.97, 8.65, 2.99], "N107": [4.38, 9.75, 4.09], "Co108": [6.06, 10.27, 2.21]}}]}